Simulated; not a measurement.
{"formula": "Cu5O2(PO4)2", "space_group": "P-1", "property": "lattice thermal conductivity", "of": {"temperature_K": 300}, "method": {"name": "the phonons' Boltzmann equation with three-phonon, four-phonon and isotope scattering but none by spins, and wave-like tunnelling between branches, on forces from r²SCAN", "program": "The DFT code, phono3py 4.13 and FourPhonon 1.3, with our own scripts for the force constants", "known_error": "In our tests near 300 K, some in PBEsol, crystals that were too anharmonic for this method or had imaginary modes came out at 0.3 to 4 times the measured value."}, "notes": ["The forces are those of the antiferromagnetic state that was calculated, at 0 K. Heat that the spins carry is left out, and so is their scattering of phonons. That scattering would lower the lattice's part, above all where the spins are disordered. In our test at 300 K, MnF₂, MnO and MnTe, and NiO and Fe₂O₃ with a U, came out at 0.7 to 1.4 times their measured conductivities, but Cr₂O₃ at 3.4 times.", "An element's sites are numbered in the order in which the structure lists them.", "Wavevectors q are in the reciprocal axes of the conventional cell.", "The remaining notes are on the crystal's structure and ground state.", "r²SCAN can choose the wrong magnetic order, or give one to a crystal that really has none."], "caution": "Some of these results are doubtful; see the notes after them.", "structure": {"cell": {"a": 5.244, "b": 5.263, "c": 7.627, "alpha": 82.74, "beta": 89.67, "gamma": 68.25}, "sites": [["Cu", "1a", 0, 0, 0], ["Cu", "2i", 0.1181, 0.7497, 0.638], ["Cu", "2i", 0.2846, 0.3824, 0.0544], ["P", "2i", 0.4505, 0.844, 0.2893], ["O", "2i", 0.0474, 0.6829, 0.8847], ["O", "2i", 0.189, 0.8993, 0.3988], ["O", "2i", 0.3034, 0.3766, 0.6111], ["O", "2i", 0.378, 0.7523, 0.1129], ["O", "2i", 0.4927, 0.8902, 0.7601]], "relaxed_in": "r²SCAN", "starting_structure": "a measured one from the Crystallography Open Database"}, "values": {"conductivity_W_per_m_K": null}, "ground_state": {"method": "r²SCAN", "program": "dft", "energy_above_hull_meV_per_atom": 6, "magnetic_order": "antiferromagnetic"}, "notes_on_the_results": {"notes": ["The conductivity isn't settled, since at 300 K the calculated widths of its phonons are on average 9.5% of their frequencies, and we trust this perturbation theory only up to 8%. The fitted force constants give no imaginary phonon.", "The solution itself came to 1.45 W/(m K), as a mean over directions. That and the figures below may be far off, and count as no values. In our tests, crystals that were too anharmonic mostly came out at 0.4 to 0.9 times their measured conductivities, but CuI at 4 times. The force constants were fitted to the forces in 70 randomly displaced supercells, with Born charges found by perturbation theory with PBEsol+U, on the crystal as relaxed in that, with a U of 7 eV on Cu.", "By direction, the solution came to 1.03 W/(m K) along a, 1.36 along b and 1.55 along c, and its principal values are 0.82, 1.51 and 2.01. The lowest lies 31° from a.", "The heat capacity is 2.57 MJ/(m³ K). In displacements as large as classical thermal motion's, the cubic forces are 16% of the harmonic ones. The strongest bonds set that figure, which says little of a loosely held atom. Over all the modes, most of which carry little heat, the phonons' widths are on average 9.5% of their frequencies. Four-phonon collisions make 17% of the scattering of those that carry the heat.", "Half of the heat is carried by phonons below 71 cm⁻¹, and nine tenths below 276, in a spectrum that reaches 1166 and whose widest gap runs from 646 to 876. Half is carried by free paths of over 3.3 nm, in modes that hold 1.0% of the heat capacity. Half is carried by phonons that are faster than 2.2 km/s, and half by those that live longer than 1.5 ps. These medians follow whichever modes still carry the heat, so more scattering can raise them. Those figures are of the mean over directions. In the worst one, half of the heat is carried by modes that hold 0.16% of the heat capacity, and the carriers' velocities have a median component that way of 1.4 km/s, and their lifetimes a median of 5.4 ps. In the best, those are 1.2%, 1.6 km/s and 1.2 ps.", "By frequency, in steps of 50 cm⁻¹ from zero, the shares of the heat are 43, 15, 15, 10, 5, 3, 1, 1 and 2%, with 5% above 450. By branch, counted from the lowest at each wavevector, the first 6 carry 22, 20, 10, 2, 4 and 4%, and the other 45 together 39%.", "These are the 8 modes with the largest shares of the heat on this mesh of 405 wavevectors, each with its number of equivalent wavevectors, its frequency, speed and lifetime, and their joint share: branch 1 at q = (0, 0, 1/5), ×2, 20 cm⁻¹, 2.4 km/s, 51 ps, 6.9%; branch 2 at q = (1/9, 0, 0), ×2, 28 cm⁻¹, 3.9 km/s, 16 ps, 4.5%; branch 2 at q = (0, 0, 1/5), ×2, 33 cm⁻¹, 3.9 km/s, 8.3 ps, 3.0%; branch 3 at q = (1/9, 1/9, 0), ×2, 38 cm⁻¹, 5.2 km/s, 5.5 ps, 2.8%; branch 3 at q = (0, 0, 1/5), ×2, 54 cm⁻¹, 6.1 km/s, 2.8 ps, 2.5%; branch 2 at q = (0, 1/9, 1/5), ×2, 37 cm⁻¹, 3.7 km/s, 8.8 ps, 2.5%; branch 2 at q = (1/9, 1/9, 0), ×2, 25 cm⁻¹, 3.0 km/s, 13 ps, 2.3%; branch 1 at q = (1/9, 0, 0), ×2, 19 cm⁻¹, 2.5 km/s, 18 ps, 2.0%. The modes nearest Γ also stand for the longer waves that the mesh misses, so their shares, and those of the lowest frequencies, depend on the mesh. The four-phonon rates are sampled at random, so the lifetime and share of a mode that is scattered mostly that way can be far off.", "It would be 18% higher without four-phonon scattering, the same with one isotope of each element, and the same by relaxation times. Tunnelling between modes gives 36% of it, or 0.52 W/(m K), which is left out of the shares of the heat above. Our own correction for the longest sound waves, which phono3py's mesh samples poorly, gives 11% of the conductivity. In grains of 100 nm, whose walls scatter every phonon, it is 1.30 W/(m K), or 90% as much. Of the heat in those grains, tunnelling aside, half is carried below 99 cm⁻¹ and nine tenths below 296, and the lowest three branches carry 43%. With the bulk crystal's tunnelling, the conductivity within such a grain is 0.91 W/(m K) along a, 1.27 along b and 1.33 along c. Tunnelling isn't calculated again for the mean values without four-phonon scattering, with one isotope of each element and in grains, but is held at 0.52 W/(m K).", "By the fitted force constants, the lowest optical mode at Γ is 68 cm⁻¹, with 90% of its kinetic energy on Cu (82% on Cu3); and the lowest mode of the waves that double the cell, at q = (0, 1/2, 0), is 19 cm⁻¹, with 89% of its kinetic energy on Cu (67% on Cu3 and 14% on Cu2) and 10% on O. Under 40 cm⁻¹ the fit can be off by tens of cm⁻¹, and can hide a weak instability.", "At 300 K its phonons are strongly damped. Heat then also shifts their frequencies, which is left out, and can change the value by a third or more.", "In its harmonic spectrum, by frozen waves, a mode at Γ or on the zone's boundary is too soft, beside the calculation's noise, to be sure of its frequency or that it's real.", "The remaining notes are on the crystal's structure and ground state.", "Without a U, the gap in r²SCAN of a compound with moments on an open d shell can be several times too narrow."]}, "run_times": {"this_property": ["Drawing of randomly displaced supercells: 4 s on 4 vCPUs (AMD EPYC).", "r²SCAN single point, 74 runs (spin-polarised): from 34 s (136 atoms, 3 k-points) to 5.3 min (170 atoms, 12 k-points) on 16 vCPUs, summing to 2.1 h.", "PBEsol+U single point, 3 runs (34 atoms, spin-polarised): from 9 s (30 k-points) to 28 s (112 k-points) on 16 vCPUs (AMD EPYC), summing to 54 s.", "PBEsol+U search for the lowest filling of the orbitals (34 atoms, 9 k-points, spin-polarised, light settings): 24 s on 4 vCPUs (AMD EPYC).", "PBEsol+U relaxation (34 atoms, 30 k-points, spin-polarised, 7 steps): 26 s on 16 vCPUs (AMD EPYC).", "PBEsol+U single point with band energies, 3 runs (34 atoms, 112 k-points, spin-polarised): from 41 s (bands at 30 k-points) to 2.1 min (bands at 100 k-points) on 16 vCPUs, summing to 4.4 min.", "PBEsol+U DFPT permittivity and Born charges with their ground state (34 atoms, 40 k-points, 96-point k-mesh for the field's response in a reduced basis, spin-polarised): 8.1 min on 32 vCPUs (AMD EPYC).", "phono3py and FourPhonon, phonon Boltzmann transport with three-phonon scattering and randomly sampled four-phonon processes, after a fit of force constants to given forces (17 atoms, 405 three-phonon q-points): 24 min on 16 vCPUs (AMD EPYC).", "Together these used 45 vCPU-hours."]}}